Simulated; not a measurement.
{"formula": "Na3LiPu2S6", "space_group": "C2/m", "property": "refractive index and optical absorption", "method": {"name": "r²SCAN by independent particles, moved to HSE06's gap, without excitons, local fields, phonons or spin–orbit coupling", "program": "dft", "known_error": "We have no test on magnets, and in our tests on 54 other crystals with direct gaps over 1.2 eV, it missed the refractive index measured below the gap by 3% on average."}, "notes": ["Spin–orbit coupling, which is left out, splits a partly filled f shell, and may change the gap and this spectrum markedly.", "The onsets share the error of HSE06's gap. We have no test on such magnets, and in our tests on four magnetic dioxides of actinides HSE06 missed the measured gap by 0.3 eV on average.", "Coordinates of k are in the reciprocal axes of the conventional cell.", "The remaining notes are on the crystal's structure and ground state.", "A partly filled 5f shell has several states in r²SCAN, and a calculation can end in one that is up to 0.1 eV per atom above the lowest, with another gap and another ranking of the magnetic orders.", "r²SCAN puts the filled 5f levels of plutonium too high and the empty ones too low, so the real gap may be much wider than r²SCAN's.", "r²SCAN can choose the wrong magnetic order, or give one to a crystal that really has none."], "caution": "Some of these results are doubtful; see the notes after them.", "values": {"refractive_index_at_long_wavelengths": 2.41, "electronic_permittivity": 5.82, "refractive_index_at_589_nm": 3.04, "refractive_index_at_589_nm_by_polarisation": {"perpendicular to the ab plane": 2.44, "along b": 3.12, "along a": 3.49}, "birefringence_at_long_wavelengths": 0.324, "birefringence_at_589_nm": 1.041, "abbe_number": null, "onset_of_direct_absorption_at_1_per_μm_eV": 1.82, "onset_above_band_gap_eV": 0.25, "onset_of_direct_absorption_at_10_per_μm_eV": 2.1, "direct_absorption_at_589_nm_per_μm": 10, "efficiency_of_an_ideal_solar_cell_0.5_μm_thick_by_direct_absorption_percent": 22.6}, "structure": {"cell": {"a": 6.832, "b": 11.986, "c": 6.931, "beta": 109.47}, "sites": [["Na", "2a", 0, 0, 0], ["Na", "4g", 0, 0.3385, 0], ["Li", "2d", 0, 0.5, 0.5], ["Pu", "4h", 0, 0.1668, 0.5], ["S", "4i", 0.2305, 0, 0.7258], ["S", "8j", 0.2471, 0.3272, 0.7257]], "relaxed_in": "r²SCAN", "starting_structure": "a calculated one from the Alexandria database"}, "ground_state": {"method": "r²SCAN", "program": "dft", "energy_above_hull_meV_per_atom": 2, "magnetic_order": "ferromagnetic", "kind_of_order_is_decided_in_this_method": false}, "notes_on_the_results": {"notes": ["Every transition is moved up by 1.15 eV, which makes the least direct gap 1.74 eV, as in HSE06. The band gap in HSE06 is 1.57 eV, and without phonons nothing is absorbed between the two.", "The transition across r²SCAN's least direct gap, at the zone-boundary point k = (0, 1, 0.5), is forbidden or nearly so: its Kane energy 2|p|²/m is under 0.01 eV. The first transition at that point whose mean Kane energy is 1 eV or more lies 2.79 eV higher.", "Some polarisation reaches 1 per μm at 1.78 eV, and at 1.96 eV all of them do, a spread of 0.18 eV. The first polarisation lies along b and the last at 31° from c, 90° apart.", "Up to 9 eV, the mean ε₂, smoothed by 0.1 eV, has peaks of 3.3 at 2.2 eV, 5.5 at 5.1 eV and 4.6 at 6.5 eV.", "Light of 589 nm lies above the direct gap, so the index there is the real part of a complex one, which we haven't tested and which can change fast with the wavelength. The mean index doesn't rise from 656 nm to 486, where it is 2.93 and 2.51, so it has no Abbe number.", "Sunlight (AM1.5G) offers 26.4 mA/cm² above the band gap of 1.57 eV, of which a film 500 nm thick on a mirror, with no reflection at its front, absorbs 19.4 by direct transitions. With only the radiative loss of a perfect absorber with that gap, a film's efficiency would be 22.6%. That is as uncertain as the absorption near the edge.", "The shift exceeds the gap that it corrects, so the strength of the absorption near the edge is uncertain. Where that absorption is strong, the index is uncertain too, even at long wavelengths. In a magnet one shift for all transitions is crude, and those within an ion's own shell, which colour many such crystals, are missing. With Pu, spin–orbit coupling could lower the edge by anything from almost nothing to about 1.2 eV, and no value from this spectrum is corrected for that. If p, d or f levels of Pu form a band edge, spin–orbit coupling mixes them, which can brighten a weak or forbidden transition, though not one that parity forbids, and can shrink the spread between polarisations. r²SCAN misplaces the f levels of Pu, so the transitions from or to them are unreliable.", "The remaining notes are on the crystal's structure and ground state.", "The ground state's moments on plutonium are the spins alone, without the orbital moments that spin–orbit coupling brings. The real moments on plutonium, and their order, may be quite different, or they may vanish.", "The magnetic order is undecided, since the lowest states are too close to rank with confidence.", "The gap depends on the order: in r²SCAN and on the same k-points, another state, with opposed spins and no net moment, has a gap that is 0.05 eV wider."]}, "run_times": {"this_property": ["HSE06 single point with band energies, 2 runs (12 atoms, 3×3×3 k-mesh, bands at 7 k-points, spin-polarised): 3.7 to 14 min each on 16 vCPUs.", "PBEsol+U single point, 2 runs (12 atoms, 12 k-points, spin-polarised): 13 s to 2.3 min each on 4 vCPUs (Intel Xeon).", "PBEsol+U search for the lowest filling of the orbitals (12 atoms, 12 k-points, spin-polarised, light settings): 7.2 min on 4 vCPUs (Intel Xeon).", "r²SCAN single point with independent-particle optics, 2 runs (12 atoms, 288 k-points, spin-polarised): 54 s (1 k-point for the optics, 42 empty bands) and 20 min (75 empty bands, k·p interpolation between the k-points) on 16 vCPUs.", "Together these used 11 vCPU-hours."]}}